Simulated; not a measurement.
{"formula": "CsCoRhCl6", "space_group": "C2", "property": "effective masses", "method": {"name": "r²SCAN+U+rVV10 without spin–orbit coupling or phonons, as the bare bands' conductivity masses, averaged over each edge's carriers at 300 K", "program": "Our DFT code and BoltzTraP2 26.3.1"}, "notes": ["A carrier's mass is the harmonic mean over directions.", "The distance to the next band is the least at one k-point, among the states within 0.1 eV of the edge.", "A density-of-states mass is that of one band with both spins which would hold as many carriers.", "The moments are held in their order, which a real crystal may have lost at 300 K. Another order, even of nearly the same energy, can halve or double a heavy mass.", "These masses can depend strongly on the U, and with the same U two codes differed by a quarter in one of our tests. Real carriers in such a crystal may hop as small polarons, which are left out.", "Coordinates of k are in the reciprocal axes of the conventional cell.", "The remaining notes are on the crystal's structure and ground state.", "The crystal's structure is within 0.1 Å of space group P312.", "In our tests on five chlorides and bromides, the gap in r²SCAN with a U was up to 1.5 eV too narrow.", "r²SCAN+U+rVV10 can choose the wrong magnetic order, or give one to a crystal that really has none.", "With a U, an order of the d orbitals can distort a crystal far more than it really does."], "caution": "Some of these results are doubtful; see the notes after them.", "values": {"electron_mass_mₑ": 11, "electron_masses_by_direction_mₑ": {"at 2° from a": 8.2, "along b": 11, "at 2° from the normal to the ab plane": 14}, "electron_density_of_states_mass_mₑ": 15, "effective_density_of_conduction_states_at_300_K_per_cm3": 1.4e+21, "conduction_bottom_at": "near k = (0.25, 0.58, −0.37)", "distance_to_the_next_conduction_band_of_its_spin_eV": 0.01, "distance_to_the_conduction_bottom_of_the_other_spin_eV": 0.01, "hole_mass_mₑ": 6.7, "hole_masses_by_direction_mₑ": {"at 6° from the normal to the bc plane": 4.3, "along b": 6.6, "at 6° from c": 15}, "hole_density_of_states_mass_mₑ": 4.8, "effective_density_of_valence_states_at_300_K_per_cm3": 2.7e+20, "valence_top_at": "zone-boundary point k = (0, 1, 0)", "distance_to_the_next_valence_band_of_its_spin_eV": 0.02, "distance_to_the_valence_top_of_the_other_spin_eV": 0.04}, "structure": {"cell": {"a": 6.151, "b": 10.719, "c": 7.854, "beta": 90.02}, "sites": [["Cs", "2a", 0, 0, 0], ["Co", "2b", 0, 0.3327, 0.5], ["Rh", "2b", 0, 0.6658, 0.5], ["Cl", "4c", 0.1357, 0.5053, 0.3271], ["Cl", "4c", 0.1698, 0.8163, 0.3279], ["Cl", "4c", 0.1872, 0.1761, 0.3294]], "relaxed_in": "r²SCAN+U+rVV10 (U = 2.3 eV on Co)", "starting_structure": "a calculated one from the Alexandria database"}, "ground_state": {"method": "r²SCAN+U+rVV10", "program": "our DFT code", "energy_above_hull_meV_per_atom": 45, "magnetic_order": "ferromagnetic", "kind_of_order_is_decided_in_this_method": false}, "repeats": [{"of": "a calculation of effective masses", "report": ["Carrier masses, on the structure that our DFT code relaxed, by BoltzTraP2 on VASP's bands in r²SCAN+U+rVV10 without spin–orbit coupling, whose gap is 2.17 eV. They are averaged over the carriers in all of a band edge's valleys at 300 K, with one relaxation time. Below, k is in the reciprocal axes of the conventional cell.", "Electrons, whose edge lies at a point near k = (0.25, 0.58, −0.37): 8.21 mₑ at 2° from a, 11.3 along b and 14.1 at 2° from the normal to the ab plane, with a harmonic mean of 10.7. Their density-of-states mass, that of one band with both spins which would hold as many carriers as all their valleys do, is 14.6 mₑ. At the edge's own wavevector, the next band of its spin lies 0.17 eV higher. Among the states within 0.1 eV of the edge, that vertical distance falls to about 0.01 eV. The other spin's edge lies about 0.01 eV higher.", "Holes, whose edge lies at the zone-boundary point k = (0, 1, 0): 3.24 mₑ at 7° from the normal to the bc plane, 5.31 along b and 13.9 at 7° from c, with a harmonic mean of 5.27. Their density-of-states mass, that of one band with both spins which would hold as many carriers as all their valleys do, is 3.62 mₑ. At the edge's own wavevector, the next band of its spin lies 0.19 eV lower. Among the states within 0.1 eV of the edge, that vertical distance falls to about 0.05 eV. The other spin's edge lies about 0.06 eV lower.", "Each run chooses its own uniform k-mesh, which here has 245 points, so part of any difference from another run may be the mesh's.", "These masses can depend strongly on the U, and with the same U two codes differed by a quarter in one of our tests. Real carriers in such a crystal may hop as small polarons, which are left out.", "VASP can't search for the lowest filling of the d orbitals, so it was started from the one that our DFT code found, and kept that."], "run_times": {"this_calculation": ["Our DFT code, r²SCAN+U+rVV10 single point, 4 runs (9 atoms, spin-polarised): from 9 s to 22 s (both of those: 3×3×3 k-mesh, light settings) on 4 vCPUs, summing to 60 s.", "Our DFT code, r²SCAN+U+rVV10 single point (9 atoms, 144 k-points, spin-polarised): 19 s on 16 vCPUs (Intel Xeon).", "Our DFT code, r²SCAN+U+rVV10 search for the lowest filling of the orbitals, 2 runs (9 atoms, 12 k-points, spin-polarised, light settings): 13 to 61 s each on 4 vCPUs (AMD EPYC).", "BoltzTraP2, band interpolation and Boltzmann transport (9 atoms, 10 bands, 579 irreducible k-points): 8 s on 4 vCPUs (AMD EPYC)."]}}], "notes_on_the_results": {"notes": ["The remaining notes are on the crystal's structure and ground state.", "The crystal's relaxation began in space group P312 with 9 atoms in the primitive cell, and didn't keep that symmetry.", "The magnetic order is undecided, since the lowest states are too close to rank with confidence."], "on_the_method": {"known_error": "We have no test on magnets or on bands as narrow as its electrons' and holes', whose masses depend strongly on the functional and the U, and whose real carriers often hop as small polarons."}}, "run_times": {"this_property": ["Our DFT code, r²SCAN+U+rVV10 single point with band energies, 6 runs (9 atoms, 180 k-points, spin-polarised): from 13 s (bands at 1 k-point) to 72 s (bands at 320 k-points) on 16 vCPUs, summing to 4.3 min.", "BoltzTraP2, band interpolation and Boltzmann transport (9 atoms, 10 bands, 583 irreducible k-points): 9 s on 4 vCPUs (Intel Xeon).", "Together these used 70 vCPU-minutes."]}}